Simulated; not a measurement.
{"formula": "K3UF7", "space_group": "I4_1/a", "property": "band gap", "method": {"name": "HSE06, without phonons or spin–orbit coupling", "program": "dft", "known_error": "We have no test on such magnets, and in our tests on four magnetic dioxides of actinides HSE06 missed the measured gap by 0.3 eV on average."}, "notes": ["Spin–orbit coupling, which is left out, splits a partly filled f shell, and may change this gap markedly.", "Coordinates of k are in the reciprocal axes of the conventional cell.", "The remaining notes are on the crystal's structure and ground state.", "The ground state's moments on uranium are the spins alone, without the orbital moments that spin–orbit coupling brings. The real moments on uranium, and their order, may be quite different, or they may vanish.", "r²SCAN+U can choose the wrong magnetic order, or give one to a crystal that really has none."], "caution": "The crystal's structure or ground state is in some doubt; see the notes after the results.", "structure": {"origin_choice": 2, "cell": {"a": 9.22, "c": 18.077}, "sites": [["K", "4a", 0, 0.25, 0.125], ["K", "4b", 0, 0.25, 0.625], ["K", "16f", 0.2162, 0.0064, 0.4861], ["U", "8e", 0, 0.25, 0.3543], ["F", "8e", 0, 0.25, 0.4797], ["F", "16f", 0.0077, 0.3947, 0.2541], ["F", "16f", 0.0717, 0.4779, 0.3918], ["F", "16f", 0.0725, 0.4744, 0.8975]], "relaxed_in": "r²SCAN+U (U = 1 eV on uranium)", "starting_structure": "a measured one from the Crystallography Open Database"}, "values": {"band_gap_eV": 3.77, "gap_type": "direct", "valence_top_at": "zone-boundary point k = (0.5, 0.5, 0)", "conduction_bottom_at": "zone-boundary point k = (0.5, 0.5, 0)", "least_direct_gap_eV": 3.77, "band_gap_with_spin_orbit_eV": null, "sizes_of_the_largest_moments_within_atomic_spheres_μB": {"U": 1.65}}, "ground_state": {"method": "r²SCAN+U", "program": "dft", "energy_above_hull_meV_per_atom": 20, "band_gap_eV": 2.17, "band_gap_with_spin_orbit_eV": 2.0, "magnetic_order": "ferromagnetic", "kind_of_order_is_decided_in_this_method": false}, "notes_on_the_results": {"notes": ["Both edges belong to the majority spin.", "HSE06 with spin–orbit coupling isn't set up here for magnets. The change that the coupling makes in r²SCAN+U would leave a gap of 3.60 eV, but what it does to this partly filled shell there needn't hold in HSE06.", "The remaining notes are on the crystal's structure and ground state.", "The magnetic order is undecided, since the lowest states are too close to rank with confidence.", "The ground state's band edges weren't searched for again with spin–orbit coupling, so its gap with that may be too wide."]}, "run_times": {"this_property": ["HSE06 single point with band energies, 2 runs (44 atoms, 16 k-points, bands at 2 k-points, spin-polarised): 9.4 to 14 min each on 32 vCPUs (AMD EPYC).", "PBEsol+U single point, with its SCF unconverged (44 atoms, 9 k-points, spin-polarised): 2.5 min on 4 vCPUs (AMD EPYC).", "PBEsol+U single point, 2 runs (44 atoms, 9 k-points, spin-polarised): 32 s to 6.2 min each on 4 vCPUs (AMD EPYC).", "PBEsol+U search for the lowest filling of the orbitals (44 atoms, 9 k-points, spin-polarised, light settings): 3.7 min on 16 vCPUs (Intel Xeon).", "Together these used 14 vCPU-hours."]}}